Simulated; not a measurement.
{"property": "binding of a point defect to a dislocation", "host": "AlSb", "host_structure": "zinc-blende", "dislocation": "90° Shockley partial", "burgers_vector": "1/6⟨112⟩, 2.52 Å long", "line": "⟨110⟩", "glide_plane": "{111}", "core": "Al core", "form": "glide set, with the double-period reconstruction", "defect": "B in place of Al", "series": ["Substitutes for Al, and its vacancy, at the 90° Shockley partial (Al core; double period) in AlSb, by defect", "B in place of Al at the dislocations of AlSb, by dislocation"], "definition": "The defect's energy in the perfect crystal less that at its best place found at the core, each over the same cell without it, so that a positive value means attraction. The defect is defined by the atoms added and removed, and may take any shape. The main value has the Fermi level at the middle of each method's own gap, and on each side the charge that HSE06 makes stable there, among those found. The cores' own bands keep their filling.", "cell": "A periodic cell of 576 atoms, 17.5 Å long along the line, has two straight dislocations of opposite sign, joined by a ribbon of intrinsic stacking fault. Each lies 21 Å from the nearest other, and the cell was strained to cancel its mean stress, except along the line. The two cores are chemically unlike, and can carry opposite charges, which shifts each one's electrostatic potential. One dislocation takes the defect.", "method": "Plane-wave PAW DFT in our DFT code, at 0 K, with no vibrations or spin–orbit coupling. Every run has a cutoff of 330 eV (the middle of its fade, and below the program's default for many elements), with our DFT code's larger frozen core for Sb, and Gaussian smearing of 0.01 eV. r²SCAN relaxed the structures, at its own lattice. The values in HSE06 and a dielectric-dependent r²SCAN hybrid (9.7% exact exchange, which is 1/ε∞ in r²SCAN) are single points on those. Each supercell's energy follows our DFT code's search for lower electronic states, magnetic ones included. The reference is a perfect supercell of 576 atoms with the same length along the line. Forces are under 0.02 eV/Å, at the k-point (¼, ¼, ¼). Charged cells have Kumagai and Oba's correction, with r²SCAN's static permittivity (a mean of 11.6), and the two cells are aligned by the potential at the atoms farthest from the cores. A charge counts only where our own test finds its carriers bound to the defect, and not spread through the cell or along a core. A carrier that only a hybrid's own relaxation would trap is missed.", "search": "At the core the learned potential PET-MAD made 64 relaxations, from unlike sites and from random leaps. At each charge of the main search another learned potential relaxed 44 starts. DFT relaxed 28 structures: the lowest of those and some sites picked for their strain or bonding, and at other charges its own lowest and some with a bond opened. The perfect crystal was searched likewise, with 7 in DFT.", "known_errors": "This kind of calculation missed its small check against measurements. In Si, r²SCAN binds neutral O 44% and neutral B 90% more strongly than measured, and neutral Au 53% more weakly, though measurements average over sites. A weaker check of sites, mostly against images of nitride alloys, passed with 9 of 10: in eight cases in GaN, AlN and diamond (four from one experiment) r²SCAN puts the solute on the observed side of the core, as its size alone would, and in GaN it picks the dislocation that gathers more Al, but not the one that gathers more Mg. Binding energies in other hosts, and the charge levels, are unchecked. In 15 repeats, a cell with 1.8 times the atoms changed r²SCAN's binding by 0.025 eV (3%) on average, and by up to 0.08 eV (20%) for a charged dopant in GaAs. In 5, a longer line changed it by 0.016 eV (1%) on average. In 29 random cases, two searches from different seeds, one twice as wide and neither with exchanges of atoms, gave main values within 0.05 eV in 25. For a vacancy and an interstitial in SiC they differed by 0.6 and 0.7 eV (19 and 66%). In 6 cases the energy at some charge differed by over 0.1 eV, so the other charges and the levels are less sure. On 67 bindings in 14 semiconductors, r²SCAN in VASP differed by 0.024 eV (2%) on average, and at most by 0.18 eV (43%), for Cu in InP. That leaves out five in which VASP ended in another spin state, and those in which it gave no value. In 58 tests of r²SCAN, PBEsol and RPBE on small cells, these settings gave forces within 0.5% of those at 600 eV with the default cores.", "charge": {"at_the_core": 0, "in_the_perfect_crystal": 0}, "binding_energy_eV": {"r²SCAN": 0.45, "HSE06": 0.43, "dielectric-dependent r²SCAN hybrid": 0.46}, "agreement": "All find attraction. They span 0.03 eV, or 7% of their mean size.", "by_charge": {"+3": {"r²SCAN at the core": "1 Al + 3 Sb at 2.20–2.45 Å, 1.0 μB, but not stable while the clean core is neutral, so the core itself may hold these carriers", "r²SCAN in the perfect crystal": "not calculated"}, "+2": {"r²SCAN at the core": "1 Al + 3 Sb at 2.22–2.46 Å, 0.0 μB, but not stable while the clean core is neutral, so the core itself may hold these carriers", "r²SCAN in the perfect crystal": "leaves holes in a band"}, "+1": {"r²SCAN at the core": "1 Al + 3 Sb at 2.21–2.45 Å, 1.0 μB, but not stable while the clean core is neutral, so the core itself may hold these carriers", "r²SCAN in the perfect crystal": "not calculated"}, "0": {"r²SCAN at the core": "1 Al + 3 Sb at 2.22–2.45 Å, 0.0 μB", "r²SCAN in the perfect crystal": "4 Sb at 2.37–2.38 Å, 0.0 μB", "binding_eV": {"r²SCAN": 0.45, "HSE06": 0.43}}, "−1": {"r²SCAN at the core": "not calculated", "r²SCAN in the perfect crystal": "leaves electrons in a band"}, "−2": {"r²SCAN at the core": "changes the other dislocation's bonds, probably by passing carriers to it", "r²SCAN in the perfect crystal": "3 Sb at 2.34 Å, 0.0 μB, and metastable, as freeing carriers to a band gains 0.86 eV"}}, "charge_levels": {"about": "Transitions between the charges that count, in eV above the perfect crystal's valence edge, so with no shallow, hydrogen-like ones. HSE06 has only the charges that r²SCAN makes stable, or nearly so, in or near its gap, at the core or in the crystal. The core's are given only within the window in which the clean core stays neutral, as judged by the clean array's bands and by opening a bond to trap two carriers.", "r²SCAN": {"crystal's_gap": 1.52, "in_the_perfect_crystal": "none found", "window": [0.31, 0.85], "at_the_core": "none found", "binding_eV_with_the_Fermi_level_at_the_window's_ends": [0.45, 0.45]}, "HSE06": {"crystal's_gap": 1.79, "in_the_perfect_crystal": "none found", "window": [0.37, 1.15], "at_the_core": "none found", "binding_eV_with_the_Fermi_level_at_the_window's_ends": [0.45, 0.43]}}, "by_place": {"about": "r²SCAN's binding at each unlike place that it relaxed, with the charge 0 there and in the perfect crystal.", "columns": ["x from the core's middle (Å)", "y", "the clean site's volume (% over the crystal's)", "nearest atoms", "binding (eV)"], "rows": [[3.2, 0.4, 1.4, "1 Al + 3 Sb at 2.22–2.45 Å", 0.45], [-3.2, 0.4, 0.2, "1 Al + 3 Sb at 2.21–2.44 Å", 0.43], [2.4, 3.8, -5.2, "4 Sb at 2.32–2.37 Å", 0.43], [-0.8, 0.4, -2.8, "1 Al + 3 Sb at 2.21–2.42 Å", 0.39], [10.1, -10.6, 0.0, "4 Sb at 2.37–2.38 Å", 0.0, "between the dislocations"], [-0.2, -3.4, 5.9, "4 Sb at 2.37–2.48 Å", -0.44]]}, "structures_in_r²SCAN": {"about": "Of the main states. Atoms are given in Å from the guest, with z along the line, and at the core y normal to {111}. The crystal's nearest neighbours are 2.68 Å apart. A Löwdin charge depends on its basis, and suits only a comparison of the two places.", "clean_core": {"period_ang": 8.74, "in_8.74_ang_of_line": {"rings_of_3_4_5_or_7_atoms": {"5": 4, "7": 8}, "atoms_without_their_four_usual_neighbours": {"Al bonded to 1 Al and 3 Sb": 4}}, "shortest_and_longest_bonds_ang": {"Al–Sb": [2.62, 2.8], "Al–Al": [2.6, 2.6]}, "least_and_greatest_bond_angle_deg": [91, 136]}, "at_the_core": {"ang_from_the_core's_middle": 3.2, "side": "level with its middle", "clean_site's_Voronoi_volume_percent_over_the_crystal's": 1.4, "clean_site's_neighbours": {"Al": 1, "Sb": 3}, "electron's_potential_energy_at_the_clean_site_over_the_far_atoms'_eV": 0.83, "nearest_atoms": "1 Al + 3 Sb at 2.22–2.45 Å", "ang_off_its_site": 0.11, "host_atoms_that_moved_over_0.3_bonds": 0, "Lowdin_charge_e": -0.66, "moment_added_to_the_cell_muB": 0.0, "atoms": ["B 0.00 0.00 0.00", "Al -2.07 -0.07 0.80", "Sb 0.43 2.27 -0.30", "Sb 1.24 -1.02 1.70", "Sb 0.88 -0.97 -2.07", "Al -0.77 3.39 1.80", "Al 0.10 -0.28 4.02", "Sb -3.90 -1.14 -0.83", "Al -0.76 3.21 -2.53", "Al 0.75 -3.70 1.75", "Al 3.80 -0.26 1.82", "Sb -3.18 2.34 1.64", "Al 3.56 -0.27 -2.42", "Sb -2.37 -1.11 3.44", "Al 2.90 3.27 -0.34", "Al 0.70 -3.68 -2.43", "Al 0.06 -0.29 -4.58", "Sb 0.39 2.40 3.98"]}, "in_the_perfect_crystal": {"nearest_atoms": "4 Sb at 2.37–2.38 Å", "ang_off_its_site": 0.0, "host_atoms_that_moved_over_0.3_bonds": 0, "Lowdin_charge_e": -0.56, "moment_added_to_the_cell_muB": 0.0, "relaxation_volume_from_the_cell's_pressure_ang3": -26.2, "atoms": ["B 0.00 0.00 0.00", "Sb 0.00 2.37 0.00", "Sb -2.24 -0.79 0.00", "Sb 1.12 -0.79 1.94", "Sb 1.12 -0.79 -1.94", "Al -1.24 3.48 -2.14", "Al -1.24 3.48 2.15", "Al -3.69 0.01 2.15", "Al -3.70 0.00 -2.15", "Al 2.48 3.48 0.00", "Al -2.46 -3.50 0.00", "Al 3.70 0.01 2.13", "Al 1.23 -3.49 2.13", "Al 3.70 0.00 -2.13", "Al 1.23 -3.49 -2.13", "Al -0.01 0.00 -4.29", "Al -0.01 0.00 4.29"]}}, "run_times": ["r²SCAN relaxation of the host alone in the dipole's cell, with a search for lower electronic states, in our DFT code (576 atoms): 659 s on 32 vCPUs (AMD EPYC).", "a search of a defect's sites and shapes, with the learned potential PET-MAD, 2 runs (576 atoms): 160 to 268 s each on 16 vCPUs (AMD EPYC, AMD EPYC 9755).", "r²SCAN relaxation of the defect in the dipole's cell, with a search for lower electronic states, in our DFT code, 28 runs (576 atoms): 34 to 294 s each on one H100.", "relaxations with a learned potential, and not DFT, 9 runs (576 atoms): 3 to 6 s each on one shared H100.", "r²SCAN relaxation of the host after the guest has left, in the dipole's cell, with a search for lower electronic states, in our DFT code, 2 runs (576 atoms): 53 to 55 s each on one H100.", "HSE06 single point of the defect in the dipole's cell, with a search for lower electronic states, in our DFT code, 5 runs (576 atoms): 63 to 70 s each on one H100.", "HSE06 single point of the host alone in the dipole's cell, with a search for lower electronic states, in our DFT code (576 atoms): 63 s on one H100.", "r²SCAN relaxation of carriers that the clean core traps, in the dipole's cell, with a search for lower electronic states, in our DFT code, 2 runs (576 atoms): 35 to 84 s each on one H100.", "HSE06 single point of carriers that the clean core traps, in the dipole's cell, with a search for lower electronic states, in our DFT code (576 atoms): 69 s on one H100.", "dielectric-dependent r²SCAN hybrid single point of the defect in the dipole's cell, with a search for lower electronic states, in our DFT code (576 atoms): 100 s on one H100.", "dielectric-dependent r²SCAN hybrid single point of the host alone in the dipole's cell, with a search for lower electronic states, in our DFT code (576 atoms): 90 s on one H100.", "r²SCAN relaxation of the host alone in the perfect supercell, with a search for lower electronic states, in our DFT code (576 atoms): 31 s on one H100.", "r²SCAN relaxation of the defect in the perfect supercell, with a search for lower electronic states, in our DFT code, 7 runs (576 atoms): 34 to 66 s each on one H100.", "HSE06 single point of the defect in the perfect supercell, with a search for lower electronic states, in our DFT code (576 atoms): 63 s on one H100.", "HSE06 single point of the host alone in the perfect supercell, with a search for lower electronic states, in our DFT code (576 atoms): 67 s on one H100.", "dielectric-dependent r²SCAN hybrid single point of the defect in the perfect supercell, with a search for lower electronic states, in our DFT code (576 atoms): 91 s on one H100.", "dielectric-dependent r²SCAN hybrid single point of the host alone in the perfect supercell, with a search for lower electronic states, in our DFT code (576 atoms): 93 s on one H100."]}